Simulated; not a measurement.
{"formula": "SrPtAl9", "space_group": "P6_3/mmc", "property": "electric field gradients and quadrupole couplings", "method": {"name": "r²SCAN", "program": "dft", "known_error": "These runs use's own PAW data, which differ from the ground state's."}, "notes": ["The gradients are for atoms at rest. Vzz is the tensor's principal value of largest size. A coupling is the size of eQVzz/h, for the isotope's tabulated quadrupole moment Q (Stone, IAEA, INDC(NDS)-0833, 2021). A site's number counts its element's sites in the structure's order.", "Spin–orbit coupling is left out, which can move the gradients at and beside Pt. In our tests it moved some heavy elements' by next to nothing, and Bi's in Bi₂Se₃ by over half.", "We haven't compared a gradient at Pt with measurement, so the known error doesn't cover it."], "caution": "Some of these results are doubtful; see the notes after them.", "values": {"sites": {"Sr": {"Vzz_1e21_V_per_m2": -1.95, "asymmetry": 0.0, "isotope": "87Sr", "quadrupole_coupling_size_MHz": 14.4, "highest_NQR_line_MHz": 2.4}, "Pt": {"Vzz_1e21_V_per_m2": -5.22, "asymmetry": 0.0, "Vzz_axis": "along c"}, "Al1": {"Vzz_1e21_V_per_m2": 2.33, "asymmetry": 0.2, "isotope": "27Al", "quadrupole_coupling_size_MHz": 8.28, "highest_NQR_line_MHz": 2.46}, "Al2": {"Vzz_1e21_V_per_m2": 0.98, "asymmetry": 0.75, "isotope": "27Al", "quadrupole_coupling_size_MHz": 3.46, "highest_NQR_line_MHz": 0.954}}}, "structure": {"cell": {"a": 7.624, "c": 8.206}, "sites": [["Sr", "2b", 0, 0, 0.25], ["Pt", "2c", "1/3", "2/3", 0.25], ["Al", "6h", 0.5276, 0.0552, 0.25], ["Al", "12k", 0.2086, 0.4172, 0.0078]], "relaxed_in": "r²SCAN", "starting_structure": "a guess, made by putting other elements into another crystal's structure, and relaxing or resizing it with learned potentials"}, "ground_state": {"method": "r²SCAN", "program": "dft", "energy_above_hull_meV_per_atom": 18, "magnetic_order": "none"}, "notes_on_the_results": {"notes": ["At Pt, a coarser mesh of k-points changes the gradient by 8%.", "By Löwdin's projections in the DFT code, Pt's d orbitals hold 8.98 electrons, and dxy + dx²−y² − (dxz + dyz)/2 − dz² is +0.05, with z along the axis of Vzz. These counts move charge from anions to cations, so they compare only between sites with like neighbours, and to about 0.03 electron. A positive imbalance makes Vzz more positive, but uneven p orbitals, which aren't counted, often outweigh it.", "The gradient at Pt is what is left of large parts that cancel.", "At Sr, Al1 and Al2, a coarser mesh of k-points may change the gradient by up to a quarter, or by 0.04 × 10²¹ V/m² where it is small."]}, "run_times": {"this_property": ["r²SCAN single point with electric field gradients (22 atoms, 648 k-points): 81 s on 4 vCPUs (Intel Xeon).", "r²SCAN single point with electric field gradients on a coarser k-mesh as a check (22 atoms, 294 k-points): 82 s on 4 vCPUs (Intel Xeon).", "r²SCAN single point (22 atoms, 294 k-points): 11 s on 16 vCPUs (AMD EPYC).", "Together these used 14 vCPU-minutes."]}}